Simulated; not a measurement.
{"formula": "Hg5Se4S", "space_group": "R3m", "property": "Raman spectrum", "method": {"name": "harmonic modes at Γ, from force constants by displacements in r²SCAN+rVV10", "program": "The DFT code, with our own scripts for the modes and their symmetries", "known_error": "In our tests on 8 metals, half of 23 measured Raman lines were met within 2.1%, but three were 13 to 15% off."}, "notes": ["Only a few kinds of bond are examined in naming a mode's motion, so it may also stretch others.", "The lines' areas aren't calculated.", "The k-points can move a metal's low modes far: in our tests a denser mesh raised one by half in one metal, and made a large imaginary one real in another.", "Wavevectors q are in the reciprocal axes of the conventional cell.", "The values leave out spin–orbit coupling."], "caution": "Some of these results are doubtful; see the notes after them.", "structure": {"cell": {"a": 4.307, "c": 52.844}, "sites": [["Hg", "3a", 0, 0, 0], ["Hg", "3a", 0, 0, 0.1977], ["Hg", "3a", 0, 0, 0.3956], ["Hg", "3a", 0, 0, 0.5987], ["Hg", "3a", 0, 0, 0.7966], ["Se", "3a", 0, 0, 0.1475], ["Se", "3a", 0, 0, 0.5485], ["Se", "3a", 0, 0, 0.7464], ["Se", "3a", 0, 0, 0.9495], ["S", "3a", 0, 0, 0.3473]], "relaxed_in": "r²SCAN+rVV10", "starting_structure": "a calculated one from the Alexandria database"}, "values": {"lines_allowed_by_symmetry": 18, "strongest_line_cm-1": null, "strongest_line_percent_of_area": null, "strongest_line_efficiency_1e-9_per_cm_per_sr": null, "total_efficiency_1e-9_per_cm_per_sr": null, "lines": [{"frequency_cm-1": 15, "symmetry": "E", "kinetic_energy_and_motion": "Hg 80%, Se 19%"}, {"frequency_cm-1": 16, "symmetry": "E", "kinetic_energy_and_motion": "Hg 79%, Se 21%"}, {"frequency_cm-1": 16, "symmetry": "E", "kinetic_energy_and_motion": "Hg 80%, Se 20%"}, {"frequency_cm-1": 18, "symmetry": "E", "kinetic_energy_and_motion": "Hg 88%"}, {"frequency_cm-1": 55, "symmetry": "A1", "kinetic_energy_and_motion": "Hg 81%, Se 19%"}, {"frequency_cm-1": 57, "symmetry": "A1", "kinetic_energy_and_motion": "Hg 85%"}, {"frequency_cm-1": 83, "symmetry": "A1", "kinetic_energy_and_motion": "Hg 94%"}, {"frequency_cm-1": 85, "symmetry": "A1", "kinetic_energy_and_motion": "Hg 95%"}, {"frequency_cm-1": 125, "symmetry": "E", "kinetic_energy_and_motion": "Se 70%, Hg 27%; stretches Hg–Se"}, {"frequency_cm-1": 127, "symmetry": "A1", "kinetic_energy_and_motion": "Se 69%, Hg 27%; stretches Hg–Se"}, {"frequency_cm-1": 135, "symmetry": "E", "kinetic_energy_and_motion": "Se 77%, Hg 23%; stretches Hg–Se"}, {"frequency_cm-1": 139, "symmetry": "E", "kinetic_energy_and_motion": "Se 75%, Hg 21%; stretches Hg–Se"}, {"frequency_cm-1": 147, "symmetry": "E", "kinetic_energy_and_motion": "Se 81%, Hg 19%; stretches Hg–Se"}, {"frequency_cm-1": 170, "symmetry": "A1", "kinetic_energy_and_motion": "Se 81%, Hg 19%; stretches Hg–Se"}, {"frequency_cm-1": 174, "symmetry": "A1", "kinetic_energy_and_motion": "Se 85%; stretches Hg–Se"}, {"frequency_cm-1": 179, "symmetry": "E", "kinetic_energy_and_motion": "S 83%; stretches Hg–S"}, {"frequency_cm-1": 180, "symmetry": "A1", "kinetic_energy_and_motion": "Se 94%; stretches Hg–Se"}, {"frequency_cm-1": 251, "symmetry": "A1", "kinetic_energy_and_motion": "S 88%; stretches Hg–S"}], "optical_modes_by_where_symmetry_allows_them": {"Raman and infrared": "9A1 + 9E"}}, "ground_state": {"method": "r²SCAN+rVV10", "program": "dft", "energy_above_hull_meV_per_atom": 32, "magnetic_order": "none"}, "notes_on_the_results": {"notes": ["In r²SCAN+rVV10 the crystal has no gap, so any laser would be in resonance.", "The lowest frequency is too near zero to tell whether the crystal would distort, since for such a vibration a real one under 20 cm⁻¹ can't be told from an imaginary one.", "Its harmonic spectrum, by frozen waves, leaves it unsettled whether any mode is imaginary. The lowest came out at 4i cm⁻¹ at q = (0, 1/2, 1).", "The remaining notes are on the crystal's structure and ground state.", "The ground state's bands, in r²SCAN+rVV10, touch or overlap only slightly, and that functional can close a real gap."]}, "run_times": {"this_property": ["r²SCAN+rVV10 finite-difference Γ-point phonons with their ground state (10 atoms, 361 k-points): 13 min on 16 vCPUs (AMD EPYC)."]}}